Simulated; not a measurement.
{"formula": "MgInSn4", "space_group": "C2/m", "property": "Mössbauer parameters", "of": {"nucleus": "119Sn"}, "method": {"name": "r²SCAN", "program": "dft", "known_error": "In our tests its isomer shifts missed 27 measured ones by 0.12 mm/s on average, and its splittings were typically a quarter off, and too large for tin(II)."}, "notes": ["The parameters are for atoms at rest. Velocities are for the γ ray of 23.87 keV. The splitting has the sign of eQVzz, for the excited level's tabulated quadrupole moment Q of −132 mb (Stone, IAEA, INDC(NDS)-0833, 2021).", "The isomer shift is against CaSnO₃ or SnO₂, from the density at the nucleus by a straight line that is fitted to the measured shifts of 27 sites. How well it ranks similar crystals hasn't been tested.", "Spin–orbit coupling is left out, which can move the gradients at and beside In and Sn. In our tests it moved some heavy elements' by next to nothing, and Bi's in Bi₂Se₃ by over half.", "The remaining notes are on the crystal's structure and ground state.", "r²SCAN puts grey tin, the reference for Sn, about 0.1 eV per atom too far below white tin, the metal (against the real difference in Mehl et al., arXiv:2010.07168). So a metal's formation energy can be about 0.1 eV too high for each Sn atom, as our fit to measured intermetallics also finds, with a wide scatter. That changes its energy above the hull only where elemental Sn is a competing phase."], "structure": {"cell": {"a": 6.917, "b": 12.065, "c": 4.262, "beta": 116.64}, "sites": [["Mg", "2a", 0, 0, 0], ["In", "2d", 0, 0.5, 0.5], ["Sn", "8j", 0.2483, 0.1603, 0.7466]], "relaxed_in": "r²SCAN", "starting_structure": "a calculated one from the Alexandria database"}, "values": {"sites": {"Sn": {"isomer_shift_mm_per_s": 2.51, "quadrupole_splitting_mm_per_s": 0.55, "Vzz_1e21_V_per_m2": -6.5, "asymmetry": 0.42, "Vzz_axis": "at 31° to its shortest bond (to Sn)"}}}, "ground_state": {"method": "r²SCAN", "program": "dft", "energy_above_hull_meV_per_atom": 134, "magnetic_order": "none"}, "notes_on_the_results": {"notes": ["By Löwdin's projections, Sn's valence shell holds 1.57 s and 2.62 p electrons, of which the p orbital along the axis of Vzz holds 0.96 electrons, and the two across it 0.83 each on average. These counts move charge from anions to cations, so they compare only between sites with like neighbours, and to about 0.03 electron. In our tests an imbalance of under 0.2 electron followed the gradient poorly. In a few test crystals an s electron was worth about +3.6 mm/s of shift, and a p electron −0.4."]}, "run_times": {"this_property": ["r²SCAN single point with electric field gradients, 2 runs (6 atoms): 10 s (1,215 k-points) and 17 s (2,565 k-points) on 16 vCPUs (AMD EPYC).", "r²SCAN single point (6 atoms, 528 k-points): 22 s on 4 vCPUs (AMD EPYC).", "Together these used 8.7 vCPU-minutes."]}}